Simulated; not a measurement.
{"series": "CHCHCCH* → CHCHC* + CH*, on the clean faces of conductors", "what_changes": "the face", "about": "These values are gathered from the members' own records, and the series may have further members that aren't given here. A pair of members is compared in the methods that have both. The methods disagree on it if two put it in opposite orders, each by more than any stated margin, and it's otherwise too close to tell if one is within that margin. Signs are counted likewise. A percentage is null where the mean size is within the margin. Agreement between methods doesn't show that they're right.", "quantities": [{"quantity": "the reaction's energy, in eV", "methods_and_checks": ["Plane-wave PAW DFT. rev-vdW-DF2 made the structures and vibrations, from starts that learned potentials proposed, and r²SCAN+rVV10, optB88-vdW and RPBE are single points on those structures. optB88-vdW is close kin to rev-vdW-DF2, so their agreement shows little, and RPBE has no dispersion, so it binds large fragments too weakly. A star marks what is adsorbed. Each fragment is alone in its cell on a clean face, where a film that grows is crowded and rough. Energies are electronic, with no zero-point energy unless they say so. Against 9 binding energies of H, O and small molecules on Ru, Rh and Ir, derived from measurements, the mean absolute error was 0.33 eV (29% of the mean size) in rev-vdW-DF2, 0.49 (43%) in r²SCAN+rVV10, 0.33 (29%) in optB88-vdW and 0.29 (25%) in RPBE. In rev-vdW-DF2, all of them were too strong. RPBE's error is mostly that of NH₃ and two alkanes, which it binds too weakly or not at all. In rev-vdW-DF2, 7 differences between them of over 0.2 eV (0.61 on average) were 25% off, and 100% had the right sign. So rev-vdW-DF2 missed our pass mark (0.2 eV and 25%, with differences under 50% off and 85% right in sign). Trends between faces are barely tested. No measured case had a halogen, a precursor or a large ligand, or was on Mo or a compound."], "members": [{"member": "NiSi(010)", "rev-vdW-DF2": -0.08, "r²SCAN+rVV10": -0.18, "optB88-vdW": -0.03, "RPBE": 0.07}, {"member": "Rh(111)", "rev-vdW-DF2": -0.13, "r²SCAN+rVV10": -0.24, "optB88-vdW": -0.07, "RPBE": -0.09}, {"member": "Rh(211)", "rev-vdW-DF2": -0.59, "r²SCAN+rVV10": -0.68, "optB88-vdW": -0.54, "RPBE": -0.61}, {"member": "θ-CuAl₂(001)", "rev-vdW-DF2": -0.38, "r²SCAN+rVV10": -0.36, "optB88-vdW": -0.5, "RPBE": -0.44}], "agreement": {"margin": 0.05, "all methods but RPBE": {"on_each_member's_sign": {"agree": 3, "disagree": 0, "too_close_to_tell": 1}, "on_each_pair's_order": {"agree": 4, "disagree": 0, "too_close_to_tell": 2}}, "all methods": {"on_each_member's_sign": {"agree": 3, "disagree": 1}, "on_each_pair's_order": {"agree": 4, "disagree": 0, "too_close_to_tell": 2}}, "r²SCAN+rVV10 against rev-vdW-DF2": {"on_each_member's_sign": {"agree": 4, "disagree": 0}, "on_each_pair's_order": {"agree": 5, "disagree": 0, "too_close_to_tell": 1}, "mean_difference": -0.07, "mean_absolute_difference_as_percent_of_the_mean_size": 27.1, "mean_absolute_difference_in_changes_between_members_as_percent_of_their_mean_size": 22.5}, "optB88-vdW against rev-vdW-DF2": {"on_each_member's_sign": {"agree": 3, "disagree": 0, "too_close_to_tell": 1}, "on_each_pair's_order": {"agree": 4, "disagree": 0, "too_close_to_tell": 2}, "mean_difference": 0.01, "mean_absolute_difference_as_percent_of_the_mean_size": 23.7, "mean_absolute_difference_in_changes_between_members_as_percent_of_their_mean_size": 30.3}, "RPBE against rev-vdW-DF2": {"on_each_member's_sign": {"agree": 3, "disagree": 1}, "on_each_pair's_order": {"agree": 5, "disagree": 0, "too_close_to_tell": 1}, "mean_difference": 0.0275, "mean_absolute_difference_as_percent_of_the_mean_size": 22.9, "mean_absolute_difference_in_changes_between_members_as_percent_of_their_mean_size": 38.8}}}, {"quantity": "the barrier, as the rise from the reactants to the highest of them, the top and the products, in eV", "methods_and_checks": ["Plane-wave PAW DFT. rev-vdW-DF2 made the structures and vibrations, from starts that learned potentials proposed, and r²SCAN+rVV10, optB88-vdW and RPBE are single points on those structures. optB88-vdW is close kin to rev-vdW-DF2, so their agreement shows little, and RPBE has no dispersion, so it binds large fragments too weakly. A star marks what is adsorbed. Each fragment is alone in its cell on a clean face, where a film that grows is crowded and rough. Energies are electronic, with no zero-point energy unless they say so. Against 15 barriers of small molecules on Ru, Rh, Ir and NiAl, derived from measurements (three are those of functionals that match molecular beams, one of them RPBE), the mean absolute error was 0.41 eV (46% of the mean size) in rev-vdW-DF2, 0.50 (55%) in r²SCAN+rVV10, 0.35 (39%) in optB88-vdW and 0.16 (18%) in RPBE. On average rev-vdW-DF2 put the 7 from the gas 0.56 eV (77%) too low, the 5 splittings on the surface 0.29 eV (31%) too low and the 3 recombinations 0.28 eV (22%) too high. In rev-vdW-DF2, 29 differences between them of over 0.2 eV (0.87 on average) were 58% off, and 86% had the right sign. So rev-vdW-DF2 missed our pass mark (0.2 eV and 25%, with differences under 50% off and 85% right in sign). RPBE met it. Trends between faces are barely tested. No measured case had a halogen, a precursor or a large ligand, or was on Mo or a silicide."], "members": [{"member": "NiSi(010)", "rev-vdW-DF2": 1.78, "r²SCAN+rVV10": 1.85, "optB88-vdW": 1.91, "RPBE": 1.9}, {"member": "Rh(111)", "rev-vdW-DF2": 1.22, "r²SCAN+rVV10": 1.26, "optB88-vdW": 1.28, "RPBE": 1.25}, {"member": "Rh(211)", "note": "The C–C distance is already 2.23 Å in the minimum before this saddle, which is past what counts as a bond.", "rev-vdW-DF2": 0.63, "r²SCAN+rVV10": 0.66, "optB88-vdW": 0.62, "RPBE": 0.57}, {"member": "θ-CuAl₂(001)", "rev-vdW-DF2": 1.17, "r²SCAN+rVV10": 1.01, "optB88-vdW": 1.2, "RPBE": 1.38}], "agreement": {"margin": 0.05, "all methods but RPBE": {"on_each_member's_sign": {"agree": 4, "disagree": 0}, "on_each_pair's_order": {"agree": 5, "disagree": 0, "too_close_to_tell": 1}}, "all methods": {"on_each_member's_sign": {"agree": 4, "disagree": 0}, "on_each_pair's_order": {"agree": 5, "disagree": 1}}, "r²SCAN+rVV10 against rev-vdW-DF2": {"on_each_member's_sign": {"agree": 4, "disagree": 0}, "on_each_pair's_order": {"agree": 5, "disagree": 0, "too_close_to_tell": 1}, "mean_difference": -0.005, "mean_absolute_difference_as_percent_of_the_mean_size": 6.3, "mean_absolute_difference_in_changes_between_members_as_percent_of_their_mean_size": 20.0}, "optB88-vdW against rev-vdW-DF2": {"on_each_member's_sign": {"agree": 4, "disagree": 0}, "on_each_pair's_order": {"agree": 5, "disagree": 0, "too_close_to_tell": 1}, "mean_difference": 0.0525, "mean_absolute_difference_as_percent_of_the_mean_size": 4.8, "mean_absolute_difference_in_changes_between_members_as_percent_of_their_mean_size": 12.9}, "RPBE against rev-vdW-DF2": {"on_each_member's_sign": {"agree": 4, "disagree": 0}, "on_each_pair's_order": {"agree": 5, "disagree": 0, "too_close_to_tell": 1}, "mean_difference": 0.075, "mean_absolute_difference_as_percent_of_the_mean_size": 8.7, "mean_absolute_difference_in_changes_between_members_as_percent_of_their_mean_size": 25.7}}}]}